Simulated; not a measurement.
{"formula": "Ag2Mn2InS6", "space_group": "C2/m", "property": "magnetocrystalline anisotropy and orbital moments", "method": {"name": "r²SCAN with spin–orbit coupling, in the projected form, by second variation, summed by tetrahedra", "program": "dft", "known_error": "On 20 ferromagnetic metals in our tests, given their measured structures and orders, it had the measured easy direction for 16 and the anisotropy constant within a factor of two for 10, but another order can reverse its sign. r²SCAN has no unique form for spins that can tilt. On 60 random magnets with small cells, in the DFT code but with smearing, older PAW data and coarser k-meshes, the spin–orbit part in its multicollinear form, which we trust less, differed from the projected form's by a median of 21%, and had the other sign for 6. In the projected form, second variation came within 10% of self-consistent runs for 56 of the 58 of those that had both."}, "notes": ["The anisotropy field is 2K/M, the magnetic hardness is √(K/μ₀M²), and the bound on the energy product is for a coercivity as large as that field.", "The anisotropy is for 0 K, and includes the dipolar energy. We haven't tested the orbital moments against measurements.", "An element's sites are numbered as they come in the structure.", "The remaining notes are on the crystal's structure and ground state.", "Without a U, r²SCAN can turn an insulating sulfide or selenide with moments into a metal, as r²SCAN did GaV₄S₈ in our tests, though most such metals had no gap in HSE06 either.", "r²SCAN can give a metal moments that are too large, or that the real one lacks, and can choose the wrong order."], "structure": {"cell": {"a": 6.208, "b": 10.829, "c": 6.61, "beta": 107.16}, "sites": [["Ag", "4g", 0, 0.1584, 0], ["Mn", "4h", 0, 0.3335, 0.5], ["In", "2c", 0, 0, 0.5], ["S", "4i", 0.286, 0, 0.2816], ["S", "8j", 0.2394, 0.18, 0.7202]], "relaxed_in": "r²SCAN", "starting_structure": "a calculated one from the Alexandria database"}, "values": {"anisotropy_constant_MJ_per_m3": 0.092, "anisotropy_energy_meV_per_magnetic_atom": 0.061, "easy_axis": "[1 0 −0.36]", "hard_axis": "[0.65 0 1]", "direction_is_clear_of_the_k_point_error": true, "anisotropy_field_T": 0.6, "magnetic_hardness_parameter": 0.89, "bound_on_the_energy_product_kJ_per_m3": 29, "spin_magnetisation_T": 0.38, "orbital_moments_μB": {"spins along [1 0 −0.36]": {"Ag": 0.009}, "spins along b": {"Ag": 0.013}}}, "ground_state": {"method": "r²SCAN", "program": "dft", "energy_above_hull_meV_per_atom": 54, "magnetic_order": "ferromagnetic"}, "notes_on_the_results": {"notes": ["Spin–orbit coupling is added to the collinear state by second variation. In r²SCAN the spin moments within atomic spheres are Ag −0.06, Mn 3.60, S1 −0.10, S2 −0.10 μB.", "The easiest direction is [1 0 −0.36]. Spins along b cost 0.061 meV per magnetic atom more, and along [0.65 0 1], the hardest, 0.076. The barrier between the first two is K = 0.092 MJ/m³, to within about 0.002 from the k-points and how they are summed.", "In meV per magnetic atom, the energy along b less that along [1 0 −0.36] is made of +0.063 from spin–orbit coupling in second variation with smearing, +0.001 from removing the smearing and −0.002 from the dipolar fields between the atoms (without a sample's shape). Half the change in each element's spin–orbit energy is Ag −0.005, Mn +0.078, In −0.001, S −0.010. That splits what two elements cause together equally between them, and would add up to the first part if second order were exact.", "Orbital moments are means over a site's atoms, projected on orthogonalised (Löwdin) atomic orbitals, in second variation, and positive where parallel to the atom's spin.", "The dipolar part is summed over the spin density of the run without spin–orbit coupling. It leaves out each atom's field on itself, taking an atom to be all the points that lie nearest to it.", "In its projected form, r²SCAN sees the spin density only along the direction that is being tested, so a tilt of the spins away from that direction has no exchange field.", "The finest k-mesh has 1,536 points. The directions' energies are summed on it by tetrahedra, which have no smearing but converge more slowly with the k-mesh. The density, the spin and orbital moments and the elements' shares have a Gaussian smearing of 0.1 eV. The PAW data and the cutoff, of 528 eV, are the defaults of the DFT code."]}, "run_times": {"this_property": ["r²SCAN single point (11 atoms, 192 k-points, spin-polarised): 78 s on 4 vCPUs (Intel Xeon).", "NumPy and SciPy, dipolar sum over the spin density: 11 s on 4 vCPUs (Intel Xeon).", "r²SCAN single point with force-theorem magnetic anisotropy, continued from the converged state (11 atoms, 192 k-points, 1,536-point k-mesh for the non-self-consistent bands, spin-polarised): 10 min on 4 vCPUs (Intel Xeon).", "Together these used 47 vCPU-minutes."]}}